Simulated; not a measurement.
{"formula": "PrB3O6", "space_group": "C2/c", "property": "surface energy and band edges", "of": {"face": "(0 1 0)", "termination": "2 B, with 2 O at 0.15 Å beneath it as cut"}, "method": {"name": "r²SCAN on a slab, with HSE06 for the band edges that are marked so", "program": "our DFT code", "known_error": "In our tests on ten faces, ionisation energies were on average 0.4 eV off in HSE06 and 0.8 in r²SCAN, and up to 1.1 and 1.7 too low (MgO), and seven faces' affinities 0.3 and 0.4 eV off on average, and up to 0.9 and 1.2; the surface energy is untested."}, "notes": ["The band edges are the crystal's own, and leave out the face's states in the gap.", "The cut breaks 7.9 B–O (1.33 Å) and 7.9 Pr–O (2.80 Å) bonds per nm², for the two new faces together.", "The band edges leave out the 4f levels of Pr, which may really lie in the gap and set the ionisation energy or the affinity.", "The slab is bare and stoichiometric. A learned potential (PET-OMat) chose its cut and starting positions, from which r²SCAN relaxed it, with its middle held. A reconstruction may have been missed.", "The remaining notes are on the crystal's structure and ground state.", "Pr is calculated as trivalent, with its 4f electrons held in the core, so their moment and levels are left out. Its PAW file is pslibrary's, regenerated with an added f projector that was set by agreement with VASP.", "Pr's filled 4f level can really lie above the anions' bands, and narrow the gap greatly.", "The gap in r²SCAN is usually too narrow, unless a real 4f level lies inside it."], "caution": "Some of these results are doubtful; see the notes after them.", "structure": {"cell": {"a": 9.852, "b": 8.141, "c": 6.421, "beta": 126.71}, "sites": [["Pr", "4e", 0, 0.1981, 0.25], ["B", "4e", 0, 0.7787, 0.25], ["B", "8f", 0.2257, 0.4319, 0.0826], ["O", "8f", 0.1025, 0.3122, 0.9915], ["O", "8f", 0.1058, 0.1128, 0.7135], ["O", "8f", 0.2009, 0.414, 0.4998]], "relaxed_in": "r²SCAN", "starting_structure": "a measured one from the Crystallography Open Database", "slab": {"atoms": 100, "thickness_A": 20.4, "surface_cell": {"a": 6.42, "b": 7.92, "gamma": 93.8}}}, "values": {"surface_energy_J_per_m2": 0.68, "ionisation_energy_eV": 7.48, "electron_affinity_eV": 1.3, "ionisation_energy_hse06_eV": 8.34, "electron_affinity_hse06_eV": 1.01, "gap_at_face_eV": 6.08, "filled_surface_states_above_valence_top_eV": 0.1, "tensile_surface_stress_averaged_over_directions_N_per_m": 0.5, "outer_atoms_move_out_from_slab_middle_A": {"B": -0.39}}, "ground_state": {"method": "r²SCAN", "program": "our DFT code", "energy_above_hull_meV_per_atom": 0, "magnetic_order_without_4f_moments": "none"}, "notes_on_the_results": {"notes": ["Relaxing forms new B–O bonds of 1.35 Å in place of severed ones.", "The gap is wider than any in our tests, so the band edges may be off by more than in those."]}, "run_times": {"this_property": ["The learned potential PET-OMat, first guess at the structure, which DFT may not use (20 atoms): 10 s on 4 vCPUs (AMD EPYC).", "The learned potential PET-OMat, screening and relaxations of candidate slabs, 3 runs (at most 128 atoms): from 3.6 min (1 face) to 13 min (13 faces) on 16 vCPUs (AMD EPYC), summing to 22 min.", "Our DFT code, r²SCAN relaxation in a fixed cell, 6 runs (cell with vacuum): from 25 s (40 atoms, 9 k-points, 9 steps) to 1.7 min (120 atoms, 6 k-points, 5 steps) on 16 vCPUs (Intel Xeon), summing to 5.2 min.", "Our DFT code, r²SCAN single point, 7 runs (cell with vacuum): from 21 s (60 atoms, 12 k-points) to 44 s (80 atoms, 9 k-points) on 16 vCPUs (Intel Xeon), summing to 3.2 min.", "Our DFT code, r²SCAN single point, 5 runs: from 14 s (20 atoms, 80 k-points) to 29 s (60 atoms, 4 k-points, cell with vacuum) on 4 vCPUs (Intel Xeon), summing to 99 s.", "Our DFT code, r²SCAN single point with band energies, 3 runs (cell with vacuum): from 39 s (60 atoms, 16 k-points, bands at 20 k-points) to 93 s (120 atoms, 9 k-points, bands at 16 k-points) on 16 vCPUs (Intel Xeon), summing to 3.4 min.", "Our DFT code, r²SCAN single point with band energies, 2 runs (20 atoms, bands at 1 k-point): 7 s (3×3×3 k-mesh) and 9 s (45 k-points) on 4 vCPUs (Intel Xeon).", "Our DFT code, HSE06 single point with band energies (20 atoms, 3×3×3 k-mesh, bands at 3 k-points): 71 s on 16 vCPUs (Intel Xeon).", "Our DFT code, HSE06 single point, 3 runs (4 k-points, cell with vacuum): from 3.0 min (40 atoms) to 40 min (80 atoms) on 16 vCPUs, summing to 49 min.", "Together these used 22 vCPU-hours.", "These runs were for 3 cuts of its faces together."]}}